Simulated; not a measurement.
{"formula": "CsSn2Cl5", "space_group": "I4/mcm", "property": "shifts of the vibrations at Γ with pressure", "method": {"name": "harmonic modes at Γ, from force constants by displacements in r²SCAN+rVV10, in cells with 2% less and more volume, with the shape and atoms relaxed", "program": "The DFT code, with our own scripts for the modes and their slopes", "known_error": "In our tests on 14 insulators without moments, half of 62 measured slopes, all under 10 cm⁻¹ per GPa, were met within 0.4, and nine in ten within 1.1."}, "notes": ["A Grüneisen parameter is −d ln ν/d ln V, and a slope is that times the frequency over the bulk modulus, both at zero pressure and 0 K.", "A line whose frequency is imaginary or zero is given no shift.", "Under 50 cm⁻¹ neither a Grüneisen parameter nor a slope counts as a value, since a small error in the forces can change them much.", "In our tests, two codes' Grüneisen parameters differed by up to 0.15 for lines above 170 cm⁻¹, and mostly by up to 0.4 for those from 90 to 150, and none under 90 was compared. For a line near 90 cm⁻¹ that pressure softens fast, they were −5.9 and −4.4.", "Polar modes are taken at their transverse frequencies.", "A negative frequency is an imaginary one.", "Wavevectors q are in the reciprocal axes of the conventional cell.", "The values leave out spin–orbit coupling.", "The remaining notes are on the crystal's structure and ground state.", "The gap of a halide in r²SCAN+rVV10 is typically 25 to 35% too narrow, by our tests."], "caution": "Some of these results are doubtful; see the notes after them.", "structure": {"cell": {"a": 8.067, "c": 14.77}, "sites": [["Cs", "4a", 0, 0, 0.25], ["Sn", "8h", 0.1788, 0.6788, 0], ["Cl", "4c", 0, 0, 0], ["Cl", "16l", 0.1643, 0.6643, 0.3738]], "relaxed_in": "r²SCAN+rVV10", "starting_structure": "a measured one from the Crystallography Open Database"}, "values": {"highest_mode_slope_cm-1_per_GPa": null, "highest_mode_gruneisen_parameter": null, "least_gruneisen_parameter_of_modes_from_50_cm-1": null, "modes": [{"frequency_cm-1": -34, "symmetry": "Eu", "allowed_in": "infrared", "gruneisen_parameter": null, "slope_cm-1_per_GPa": null, "kinetic_energy_and_motion": "Sn 60%, Cl 35%; stretches Sn–Cl"}, {"frequency_cm-1": 35, "symmetry": "B1g", "allowed_in": "Raman", "gruneisen_parameter": null, "slope_cm-1_per_GPa": null, "kinetic_energy_and_motion": "Sn 99%"}, {"frequency_cm-1": 41, "symmetry": "Eg", "allowed_in": "Raman", "gruneisen_parameter": null, "slope_cm-1_per_GPa": null, "kinetic_energy_and_motion": "Cs 49%, Sn 38%"}, {"frequency_cm-1": 48, "symmetry": "Eu", "allowed_in": "infrared", "gruneisen_parameter": null, "slope_cm-1_per_GPa": null, "kinetic_energy_and_motion": "Sn 41%, Cs 38%, Cl 21%"}, {"frequency_cm-1": 50, "symmetry": "A2g", "allowed_in": "neither Raman nor infrared", "gruneisen_parameter": null, "slope_cm-1_per_GPa": null, "kinetic_energy_and_motion": "Cs 77%"}, {"frequency_cm-1": 53, "symmetry": "B1u", "allowed_in": "neither Raman nor infrared", "gruneisen_parameter": null, "slope_cm-1_per_GPa": null, "kinetic_energy_and_motion": "Sn 90%"}, {"frequency_cm-1": 58, "symmetry": "A1g", "allowed_in": "Raman", "gruneisen_parameter": null, "slope_cm-1_per_GPa": null, "kinetic_energy_and_motion": "Sn 74%, Cl 26%"}, {"frequency_cm-1": 66, "symmetry": "Eg", "allowed_in": "Raman", "gruneisen_parameter": null, "slope_cm-1_per_GPa": null, "kinetic_energy_and_motion": "Sn 41%, Cs 36%, Cl 23%"}, {"frequency_cm-1": 68, "symmetry": "B1u", "allowed_in": "neither Raman nor infrared", "gruneisen_parameter": null, "slope_cm-1_per_GPa": null, "kinetic_energy_and_motion": "Cl 100%"}, {"frequency_cm-1": 74, "symmetry": "A2u", "allowed_in": "infrared", "gruneisen_parameter": null, "slope_cm-1_per_GPa": null, "kinetic_energy_and_motion": "Cs 74%, Sn 16%"}, {"frequency_cm-1": 78, "symmetry": "A1u", "allowed_in": "neither Raman nor infrared", "gruneisen_parameter": null, "slope_cm-1_per_GPa": null, "kinetic_energy_and_motion": "Cl 100%"}, {"frequency_cm-1": 87, "symmetry": "Eu", "allowed_in": "infrared", "gruneisen_parameter": null, "slope_cm-1_per_GPa": null, "kinetic_energy_and_motion": "Cl 50%, Cs 31%, Sn 19%"}, {"frequency_cm-1": 90, "symmetry": "B2g", "allowed_in": "Raman", "gruneisen_parameter": null, "slope_cm-1_per_GPa": null, "kinetic_energy_and_motion": "Sn 75%, Cl 25%"}, {"frequency_cm-1": 100, "symmetry": "A2g", "allowed_in": "neither Raman nor infrared", "gruneisen_parameter": null, "slope_cm-1_per_GPa": null, "kinetic_energy_and_motion": "Sn 48%, Cl 30%, Cs 23%"}, {"frequency_cm-1": 100, "symmetry": "Eg", "allowed_in": "Raman", "gruneisen_parameter": null, "slope_cm-1_per_GPa": null, "kinetic_energy_and_motion": "Cl 86%"}, {"frequency_cm-1": 110, "symmetry": "A2u", "allowed_in": "infrared", "gruneisen_parameter": null, "slope_cm-1_per_GPa": null, "kinetic_energy_and_motion": "Cl 96%"}, {"frequency_cm-1": 116, "symmetry": "A1g", "allowed_in": "Raman", "gruneisen_parameter": null, "slope_cm-1_per_GPa": null, "kinetic_energy_and_motion": "Cl 83%, Sn 17%"}, {"frequency_cm-1": 116, "symmetry": "Eu", "allowed_in": "infrared", "gruneisen_parameter": null, "slope_cm-1_per_GPa": null, "kinetic_energy_and_motion": "Cl 89%"}, {"frequency_cm-1": 120, "symmetry": "B2u", "allowed_in": "neither Raman nor infrared", "gruneisen_parameter": null, "slope_cm-1_per_GPa": null, "kinetic_energy_and_motion": "Cl 100%"}, {"frequency_cm-1": 121, "symmetry": "Eg", "allowed_in": "Raman", "gruneisen_parameter": null, "slope_cm-1_per_GPa": null, "kinetic_energy_and_motion": "Cl 98%"}, {"frequency_cm-1": 124, "symmetry": "B2g", "allowed_in": "Raman", "gruneisen_parameter": null, "slope_cm-1_per_GPa": null, "kinetic_energy_and_motion": "Cl 100%"}, {"frequency_cm-1": 125, "symmetry": "B1g", "allowed_in": "Raman", "gruneisen_parameter": null, "slope_cm-1_per_GPa": null, "kinetic_energy_and_motion": "Cl 99%"}, {"frequency_cm-1": 129, "symmetry": "A2u", "allowed_in": "infrared", "gruneisen_parameter": null, "slope_cm-1_per_GPa": null, "kinetic_energy_and_motion": "Cl 88%"}, {"frequency_cm-1": 135, "symmetry": "A2g", "allowed_in": "neither Raman nor infrared", "gruneisen_parameter": null, "slope_cm-1_per_GPa": null, "kinetic_energy_and_motion": "Cl 58%, Sn 42%"}, {"frequency_cm-1": 136, "symmetry": "Eu", "allowed_in": "infrared", "gruneisen_parameter": null, "slope_cm-1_per_GPa": null, "kinetic_energy_and_motion": "Cl 90%; stretches Sn–Cl"}, {"frequency_cm-1": 160, "symmetry": "A1u", "allowed_in": "neither Raman nor infrared", "gruneisen_parameter": null, "slope_cm-1_per_GPa": null, "kinetic_energy_and_motion": "Cl 100%"}, {"frequency_cm-1": 174, "symmetry": "Eu", "allowed_in": "infrared", "gruneisen_parameter": null, "slope_cm-1_per_GPa": null, "kinetic_energy_and_motion": "Cl 95%; stretches Sn–Cl"}, {"frequency_cm-1": 196, "symmetry": "B1u", "allowed_in": "neither Raman nor infrared", "gruneisen_parameter": null, "slope_cm-1_per_GPa": null, "kinetic_energy_and_motion": "Cl 90%; stretches Sn–Cl"}, {"frequency_cm-1": 206, "symmetry": "Eg", "allowed_in": "Raman", "gruneisen_parameter": null, "slope_cm-1_per_GPa": null, "kinetic_energy_and_motion": "Cl 80%, Sn 20%; stretches Sn–Cl"}, {"frequency_cm-1": 226, "symmetry": "A1g", "allowed_in": "Raman", "gruneisen_parameter": null, "slope_cm-1_per_GPa": null, "kinetic_energy_and_motion": "Cl 91%; stretches Sn–Cl"}, {"frequency_cm-1": 227, "symmetry": "Eu", "allowed_in": "infrared", "gruneisen_parameter": null, "slope_cm-1_per_GPa": null, "kinetic_energy_and_motion": "Cl 88%; stretches Sn–Cl"}, {"frequency_cm-1": 233, "symmetry": "A2u", "allowed_in": "infrared", "gruneisen_parameter": null, "slope_cm-1_per_GPa": null, "kinetic_energy_and_motion": "Cl 73%, Sn 26%; stretches Sn–Cl"}, {"frequency_cm-1": 258, "symmetry": "B2g", "allowed_in": "Raman", "gruneisen_parameter": null, "slope_cm-1_per_GPa": null, "kinetic_energy_and_motion": "Cl 75%, Sn 25%; stretches Sn–Cl"}], "bulk_modulus_GPa": 15, "percent_change_of_axes_for_1_percent_of_volume": {"a": 0.23, "c": 0.53}}, "ground_state": {"method": "r²SCAN+rVV10", "program": "dft", "energy_above_hull_meV_per_atom": 0, "magnetic_order": "none"}, "notes_on_the_results": {"notes": ["An imaginary frequency means that in r²SCAN+rVV10 the crystal would distort along that vibration. Moving the atoms along the vibration at 34i cm⁻¹ would lower the space group to Ima2 or Fmm2, or further, depending on how its components are combined.", "No shift counts as a value, since the structure is unstable as calculated.", "Its harmonic spectrum, by frozen waves, has a mode of 37i cm⁻¹ at q = (1/2, 1/2, 0), so the crystal may distort at 0 K, and all of this is for the undistorted structure."]}, "run_times": {"this_property": ["r²SCAN+rVV10 relaxation in a fixed cell, 5 runs (16 atoms, 75 k-points): from 8 s (2 steps) to 16 s (3 steps) on 16 vCPUs (AMD EPYC), summing to 65 s.", "r²SCAN+rVV10 finite-difference Γ-point phonons with their ground state, 3 runs (16 atoms, 3×3×3 k-mesh): 23 to 71 s each on 16 vCPUs, summing to 2.3 min.", "Together these used 54 vCPU-minutes."]}}